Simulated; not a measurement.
{"formula": "FeGa3", "space_group": "P4_2/mnm", "property": "point defect", "of": {"defect": "interstitial H"}, "method": {"name": "r²SCAN supercell at one k-point, searched from several starting structures in PBEsol, corrected for its size, and set against HSE06's band edges", "program": "VASP 6.6.1, with our DFT code for the band edges and the permittivity, and pydefect 0.10.1 for the correction", "known_error": "Hydrogen's levels were 0.07 eV from measured ones on average in eight semiconductors; formation energies were 0.5 eV off for Schottky and Frenkel pairs, nearly all in halides, and a like calculation of neutral oxygen vacancies was 0.8 eV off."}, "notes": ["Charges from +1 to −1 were calculated, in a supercell of 64 atoms whose images lie 10.9 Å apart. There, at one mean-value k-point, away from Γ, VASP relaxed 13 defect structures with PBEsol, and then, with r²SCAN, the best at each charge that the defect held. A relaxation stops, often at its first step in the second functional, once it is predicted to gain under 4 meV more in the first or 8 meV in the second, and that gain is counted. One that runs out of steps may have up to 50 meV left. The size correction (after Kumagai and Oba) uses a static permittivity of 37 to 44 by axis.", "H₂ is taken as no richer than at 1000 K and 1 bar, and all else is at 0 K.", "Only its likeliest places were calculated, so a lower one may have been missed. Only the nearest neighbours are listed, so longer bonds may be left out. HSE06 may make the gap of a non-magnetic compound of Fe far too wide, as it does pyrite's by over 1 eV, so levels may lie nearer one edge or both than is given. The edges' error also passes into the formation energies of charged states, and of those with a shallow or localised carrier.", "The remaining notes are on the crystal's structure and ground state.", "In an intermetallic compound, boride, carbide or silicide of a transition metal, the gap in r²SCAN can be too wide as well as too narrow."], "structure": {"cell": {"a": 6.185, "c": 6.495}, "sites": [["Fe", "4f", 0.157, 0.157, 0], ["Ga", "4c", 0, 0.5, 0], ["Ga", "8j", 0.3447, 0.3447, 0.2637]], "relaxed_in": "r²SCAN", "starting_structure": "a measured one from the Crystallography Open Database"}, "values": {"host_band_gap_eV": 0.97, "stable_charges": [1, -1], "further_charges_may_be_stable": true, "transition_levels": [{"charges": "+1/-1", "above_valence_band_eV": 0.82, "below_conduction_band_eV": 0.16}], "formation_energy_with_fermi_level_at_valence_band_top_eV": {"+1": 0.41, "0": 1.31, "-1": 2.04}, "formation_energy_with_fermi_level_in_mid_gap_eV": 0.89, "growth_for_these_energies": {"favours_the_defect": "most", "chemical_potentials_from_elements_at_0_K_eV": {"H": -0.71}, "in_equilibrium_with": ["H₂ gas at 1000 K and 1 bar"]}}, "ground_state": {"method": "r²SCAN", "program": "our DFT code", "energy_above_hull_meV_per_atom": 0, "magnetic_order": "none"}, "notes_on_the_results": {"notes": ["Aligned by the mean electrostatic potential, HSE06's valence-band top lies 0.24 eV below r²SCAN's, and its conduction-band bottom 0.12 eV above r²SCAN's, whose gap is 0.61 eV with the supercell's settings. Unless it is said below, a deep level stays put while those edges move, so its depth changes by that edge's shift.", "The level (+1/−1) takes more than one electron at once, but there the charge 0 lies 0.09 eV higher, so near that a negative U isn't shown.", "At a charge of +1, it has 1 Fe at 1.54 Å. At a charge of −1, it has 4 Ga at 2.07 Å.", "At a charge of −1 the defect can capture a hole from the valence-band top, which frees 0.73 eV. Its luminescence isn't settled, since with the atoms held the charge of 0 didn't stay on the defect, so these numbers are only for information. The atoms then move, by 5.6 amu^½ Å in mass-weighted distance, and give 0.58 eV to phonons, so the emission peaks at 0.15 eV. Of that relaxation, 0.03 eV is the correction for the cell's size, mostly for the ions' polarisation beyond it. The motion and its forces are only those within the cell. By the forces that set off that motion, the phonons' mean energy is 9 meV, and so the Huang–Rhys factor is 61. That makes the band 0.17 eV wide at half its height in the cold, and 0.41 eV at 300 K. The two states' parabolas cross 0.01 eV up, which is the classical barrier to capture without light. Any error in HSE06's gap passes into these energies. This capture is at the level (0/−1), 0.73 eV above the valence-band top and 0.24 eV below the conduction-band bottom. That isn't among the levels above, since the state at a charge of 0 misses being stable by 0.09 eV where it comes nearest. In that state, with one unpaired electron and 61% of the atoms' spin on three Fe, it has 1 Fe at 1.58 Å and 2 Ga at 1.91 Å."]}, "run_times": {"this_property": ["Our DFT code, r²SCAN single point (16 atoms, 36 k-points): 9 s on 4 vCPUs (AMD EPYC).", "Our DFT code, HSE06 single point with band energies (16 atoms, 54 k-points, bands at 3 k-points): 88 s on 16 vCPUs (AMD EPYC).", "Our DFT code, r²SCAN single point with band energies (16 atoms, 5×5×5 k-mesh, bands at 4 k-points): 9 s on 4 vCPUs (AMD EPYC).", "Our DFT code, r²SCAN DFPT Γ-point phonons, permittivity and Born charges with their ground state (16 atoms, 5×5×5 k-mesh, 5×5×5 k-mesh for the density and further k-points of its own for the field's response): 75 s on 16 vCPUs (AMD EPYC).", "pydefect, finite-size charge corrections, 14 runs: 2 to 3 s each on 4 vCPUs (Intel Xeon), summing to 29 s.", "Its runs, timed or not, include those on the perfect crystal, and any on an element, but not those behind its hull of competing phases."]}}